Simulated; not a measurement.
{"formula": "ZrTa2Ga2", "space_group": "P4/mbm", "property": "optical response and colour of a metal", "method": {"name": "r²SCAN", "program": "dft", "known_error": "In our tests on 21 metals, its reflectance near 633 nm missed the measured one by 4 percentage points in the median, but by 19 to 28 in copper, TiN and AuAl₂, and in an earlier test by 38 in VN."}, "notes": ["The spectrum is that of independent particles, without local fields or spin–orbit coupling. The free electrons' damping isn't calculated, but taken as 0.1 eV. The transitions between bands are smeared by 0.1 eV, and their lifetimes, which would smooth peaks and dips, are left out.", "A reflectance is a flat surface's at normal incidence, and the colour is that of its mirror reflection in daylight. They and ε are means over polarisations. The film is free-standing and has that mean ε, and the sunlight is AM1.5G. The sphere is far smaller than the wavelength, and a value for a range is a mean over photon energy.", "The lowest plasmon is taken as the first energy at which ε₁ rises through zero with an ε₂ under 2, or under 5 if that zero is sharp. The strongest peak of energy loss can lie far higher. Over 8 eV ε₁ often grazes zero, so the plasmon can be many eV wide, and another zero could have counted. Its energy hasn't been tested against measurement."], "structure": {"cell": {"a": 7.076, "c": 3.482}, "sites": [["Zr", "2a", 0, 0, 0], ["Ta", "4h", 0.1743, 0.6743, 0.5], ["Ga", "4g", 0.3761, 0.8761, 0]], "relaxed_in": "r²SCAN", "starting_structure": "a calculated one from the Open Quantum Materials Database"}, "values": {"unscreened_plasma_energy_of_free_electrons_eV": 4.36, "least_unscreened_plasma_energy_over_polarisations_eV": 3.39, "polarisation_of_plasmon_and_onset": "along c", "lowest_plasmon_eV": 18.94, "interband_onset_eV": null, "reflectance_percent": {"450 nm": 45, "550 nm": 45, "633 nm": 46, "650 nm": 46}, "permittivity_at_633_nm": {"ε1": 4.8, "ε2": 16}, "interband_ε2": {"0.5 eV": 32, "0.75 eV": 26, "1 eV": 23, "1.25 eV": 23, "1.5 eV": 20, "2 eV": 16, "3 eV": 15, "5 eV": 10}, "colour_CIELAB": {"L*": 73, "a*": 0, "b*": 0, "C*": 0}, "sunlight_absorbed_by_an_opaque_piece_percent": 47, "daylight_through_a_10_nm_film_percent": 28, "width_of_hyperbolic_range_eV": 0.0, "absorption_of_a_small_sphere_in_water_um2_per_um3": {"400 to 700 nm": 13, "700 to 1350 nm": 6.5}, "mean_interband_ε2_from_800_to_2500_nm": 25}, "ground_state": {"method": "r²SCAN", "program": "dft", "energy_above_hull_meV_per_atom": 110, "magnetic_order": "none"}, "notes_on_the_results": {"notes": ["The free electrons' plasma energy is 4.36 eV (3.4 across c and 5.8 along c). The plasmon is given for light polarised along c, where the crystal conducts best. That polarisation's ε₁ first rises through zero at 1.68 eV, but with an ε₂ of 14 that is too damped to count as a plasmon. The lowest zero that is sharp, or has little loss, is the plasmon at 18.94 eV.", "For light polarised along c, the ε₂ of the transitions between bands is already over 1 at 0.3 eV, the lowest energy that is looked at, so no onset is given. A clear window, in which it stays under 1 just above the plasmon, is looked for only where the plasmon lies under 5 eV.", "At 633 nm, depending on the polarisation, it reflects 47% across c and 44% along c, a contrast of 3 points.", "The absorption of a small sphere of it in water has no strong, clear peak between 0.5 and 5 eV, but rises to 46 μm² per μm³ by 5 eV. The sphere's plasmon needs ε₁ near −3.5 and a small ε₂.", "From 0.69 eV to 1.67 eV, ε₁ is negative for one polarisation and positive for another, and that is the widest of several such stretches. But to count as hyperbolic it has to be larger in size than ε₂ in both, and no such range is 0.05 eV wide. Within that stretch it comes nearest at 1.20 eV, where ε is 6.3 + 28i across c and −5.9 + 17i along c."]}, "run_times": {"this_property": ["r²SCAN single point with independent-particle optics (10 atoms, 350 k-points, 175-point k-mesh for the optics, 148 bands, k·p interpolation between the k-points): 85 s on 4 vCPUs (Intel Xeon)."]}}